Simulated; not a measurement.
{"material": "amorphous B₄₆Na₂₀Si₂₀Ge₁₄ oxide", "family": "silicate glasses and oxynitrides", "design": {"base": "B", "second": "Na", "second_percent": 20, "third": "Si", "third_percent": 20, "fourth": "Ge", "fourth_percent": 14, "nitrogen": 0}, "nominal_atomic_percent": {"B": 18.62, "Ge": 5.67, "Na": 8.1, "O": 59.51, "Si": 8.1}, "method": "One cell of this glass, which learned potentials quenched from the melt and DFT then relaxed. One cell's values scatter about the glass's. Springs kept the hot anions from pairing. So fast a quench leaves more disorder than a real glass has, and the composition may really crystallise or unmix. VASP then calculated the cells in r²SCAN+rVV10 at one k-point, without spin. A cell counts as relaxed if no force is over 0.15 eV/Å. A learned potential proposes how the ions follow a strain or a field, and directions in which it slides are pinned. That can leave one cell's modulus a fifth too high. The moduli are Voigt's averages, an upper bound. Neighbours are counted within 1.32 times the cation's usual distance to its three nearest anions, and their means are over the cations. The mean bond length averages each kind of bond's median. The formation energy is from the elements' crystals and molecules, whose runs had their own cutoff and k-meshes, with no correction. The electrons' responses are plain r²SCAN's. The spectrum is of independent electrons on a finer mesh, with the empty bands raised by HSE06's shift. Tauc's line is fitted where α is 30,000 to 100,000 per cm, and no gap is given where it ends well below the cells' lowest transitions. The index is at 633 nm, from ε∞ in a finite field, with that spectrum's dispersion.", "check_against_measurements": {"summary": "Against measurements on dense films and bulk glasses of oxides and oxynitrides, this method's mean error, and its root-mean-square error in a change, were: density 1% low and 5% (45 cases); Young's modulus 18% low and 21% (29 cases); index 1% high and 3% (34 cases); dielectric constant κ 3% low and 37% (76 cases); Tauc gap 13% low and 23% (31 cases, and 1 with no value). Over amorphous materials of all sorts, they were 1% high and 2% for 50 bond lengths, and 1% high and 13% for 53 coordination numbers. No formation energy or thermal conductivity was compared.", "properties": {"density": {"bar": "met", "least_change_taken_as_resolved": "12%"}, "Young's modulus": {"bar": "missed, with an error in a change of 21% (23% among films), against a bar of 11% and 64% for predicting no change", "least_change_taken_as_resolved": "26%"}, "refractive index": {"bar": "missed, with an error in a change of 4.1% among films, against a bar of 3.5% and 19% for predicting no change", "least_change_taken_as_resolved": "7%"}, "dielectric constant κ": {"bar": "missed, with an error in a change of 37% (45% among films), against a bar of 15% and 90% for predicting no change", "least_change_taken_as_resolved": "57%"}, "Tauc gap": {"bar": "missed, with an error in a change of 23%, against a bar of 9% and 39% for predicting no change", "least_change_taken_as_resolved": "26%"}, "mean bond length": {"bar": "missed, with an error in a change of 2.7% among films, against a bar of 2% and 22% for predicting no change", "least_change_taken_as_resolved": "4%"}, "mean coordination number": {"bar": "missed, with an error in a change of 13% (15% among films), against a bar of 10% and 69% for predicting no change", "least_change_taken_as_resolved": "17%"}}}, "atoms_in_the_cell": {"B": 18, "Ge": 6, "Na": 8, "O": 59, "Si": 8}, "density_g_per_cm3": 2.71, "youngs_modulus_gpa": 40.732, "mean_coordination": 4.0, "mean_bond_length_angstrom": 1.798, "formation_energy_ev_per_atom": -2.448, "bulk_modulus_gpa": 33.251, "shear_modulus_gpa": 15.717, "failures": [], "structure_from_the_learned_potential": {"cubic_cell_side_angstrom": 10.742, "positions_angstrom": {"B": [[1.657, 3.525, 6.63], [1.19, 8.374, 2.321], [7.657, 5.195, 4.54], [3.647, 8.69, 5.575], [7.969, 3.655, 6.281], [7.464, 1.303, 1.589], [5.361, 5.75, 8.791], [9.575, 2.74, 7.66], [0.715, 3.981, 8.75], [3.958, 10.233, 7.25], [9.233, 7.332, 8.804], [8.481, 10.386, 0.032], [7.887, 7.917, 0.147], [8.858, 9.588, 5.857], [1.2, 1.684, 2.61], [8.395, 4.654, 2.239], [5.579, 1.005, 6.433], [5.567, 2.068, 0.03]], "Ge": [[0.707, 10.073, 3.762], [3.444, 0.498, 1.001], [4.014, 4.471, 2.292], [2.808, 2.695, 4.381], [5.734, 3.273, 8.12], [1.6, 0.64, 6.534]], "Na": [[9.576, 2.476, 4.158], [6.572, 8.405, 7.891], [8.363, 7.928, 3.046], [2.944, 6.337, 7.782], [0.444, 5.244, 3.263], [1.455, 9.455, 9.676], [4.251, 7.888, 10.686], [9.747, 3.395, 0.271]], "O": [[9.395, 10.296, 9.733], [3.018, 0.391, 7.582], [4.249, 9.632, 4.804], [1.985, 1.357, 1.565], [8.591, 10.62, 4.964], [2.635, 6.352, 10.117], [6.357, 5.246, 9.644], [2.54, 4.473, 1.389], [9.056, 1.527, 7.978], [6.479, 9.659, 3.567], [1.43, 4.411, 7.651], [5.303, 10.55, 7.112], [7.557, 3.893, 4.988], [8.082, 7.67, 9.446], [2.526, 3.89, 5.651], [8.948, 8.352, 5.348], [3.136, 7.548, 5.065], [0.363, 5.795, 0.759], [0.518, 0.038, 7.966], [4.429, 8.096, 2.738], [8.418, 0.859, 0.694], [3.561, 8.935, 6.925], [7.693, 9.362, 0.41], [7.676, 1.196, 2.954], [5.038, 6.997, 8.593], [10.191, 3.453, 8.658], [2.713, 1.103, 5.05], [2.06, 9.508, 2.772], [1.232, 4.014, 9.986], [8.862, 9.794, 7.216], [0.169, 0.875, 3.082], [4.151, 3.027, 3.297], [1.358, 2.857, 3.346], [9.186, 6.912, 7.515], [3.878, 5.662, 3.553], [5.322, 4.931, 1.274], [10.462, 7.392, 9.454], [7.274, 3.748, 7.429], [0.993, 2.314, 6.702], [0.834, 8.383, 0.91], [7.731, 5.467, 3.202], [4.238, 1.871, 0.162], [10.675, 8.627, 3.144], [10.321, 6.006, 5.18], [3.324, 9.955, 10.671], [6.163, 2.42, 9.588], [9.422, 3.886, 2.494], [4.704, 4.676, 8.114], [6.699, 7.193, 0.645], [1.877, 7.128, 2.698], [4.489, 0.105, 2.394], [9.05, 7.452, 0.92], [7.91, 4.773, 0.93], [6.288, 0.995, 5.267], [7.683, 6.198, 5.472], [6.355, 1.924, 1.158], [0.74, 10.183, 5.511], [5.104, 2.183, 6.904], [9.28, 3.259, 6.408]], "Si": [[9.677, 0.058, 8.221], [4.839, 9.571, 3.286], [9.193, 6.789, 5.894], [1.834, 5.268, 0.155], [7.215, 0.242, 4.173], [3.285, 7.151, 3.471], [6.576, 5.582, 0.471], [10.545, 7.27, 0.355]]}}, "structure_relaxed_by_dft": {"cubic_cell_side_angstrom": 10.671, "positions_angstrom": {"B": [[1.618, 3.529, 6.565], [1.21, 8.307, 2.312], [7.577, 5.147, 4.445], [3.63, 8.638, 5.568], [7.854, 3.622, 6.202], [7.421, 1.348, 1.63], [5.294, 5.775, 8.678], [9.464, 2.726, 7.598], [0.677, 3.981, 8.678], [3.912, 10.194, 7.268], [9.159, 7.267, 8.73], [8.412, 10.334, 0.077], [7.815, 7.881, 0.146], [8.852, 9.506, 5.839], [1.164, 1.655, 2.574], [8.358, 4.589, 2.157], [5.549, 1.001, 6.452], [5.526, 2.098, 0.053]], "Ge": [[0.688, 9.991, 3.759], [3.422, 0.491, 0.989], [4.024, 4.394, 2.264], [2.799, 2.648, 4.351], [5.657, 3.303, 8.082], [1.566, 0.642, 6.522]], "Na": [[9.573, 2.492, 4.163], [6.537, 8.473, 7.844], [8.293, 7.875, 3.036], [2.895, 6.328, 7.702], [0.465, 5.171, 3.203], [1.505, 9.318, 9.57], [4.281, 7.828, 10.627], [9.681, 3.261, 0.231]], "O": [[9.333, 10.228, 9.719], [2.997, 0.455, 7.574], [4.268, 9.568, 4.807], [1.937, 1.327, 1.522], [8.596, 10.545, 4.947], [2.645, 6.309, 10.049], [6.295, 5.23, 9.512], [2.531, 4.421, 1.39], [8.96, 1.51, 7.948], [6.481, 9.615, 3.554], [1.389, 4.424, 7.581], [5.272, 10.474, 7.14], [7.435, 3.856, 4.908], [8.015, 7.641, 9.37], [2.512, 3.871, 5.596], [8.951, 8.275, 5.324], [3.148, 7.481, 5.053], [0.367, 5.761, 0.77], [0.514, 0.049, 7.959], [4.44, 8.04, 2.73], [8.37, 0.875, 0.739], [3.47, 8.915, 6.906], [7.594, 9.319, 0.431], [7.641, 1.252, 2.993], [5.004, 7.029, 8.481], [10.075, 3.468, 8.582], [2.669, 1.058, 5.023], [2.066, 9.45, 2.787], [1.211, 3.984, 9.911], [8.806, 9.702, 7.204], [0.131, 0.85, 3.056], [4.154, 2.949, 3.27], [1.342, 2.823, 3.326], [9.105, 6.794, 7.461], [3.929, 5.595, 3.524], [5.308, 4.823, 1.204], [10.396, 7.341, 9.376], [7.186, 3.759, 7.362], [0.942, 2.319, 6.642], [0.858, 8.339, 0.9], [7.673, 5.407, 3.103], [4.195, 1.898, 0.177], [10.608, 8.535, 3.126], [10.248, 5.88, 5.125], [3.359, 9.88, 10.572], [6.127, 2.449, 9.54], [9.372, 3.808, 2.43], [4.608, 4.697, 8.023], [6.636, 7.13, 0.634], [1.903, 7.059, 2.684], [4.473, 0.123, 2.391], [8.988, 7.426, 0.911], [7.896, 4.721, 0.834], [6.299, 0.98, 5.314], [7.624, 6.162, 5.367], [6.313, 1.961, 1.187], [0.69, 10.104, 5.511], [5.036, 2.178, 6.887], [9.162, 3.204, 6.332]], "Si": [[9.603, 0.052, 8.208], [4.839, 9.52, 3.28], [9.138, 6.699, 5.838], [1.831, 5.223, 0.156], [7.209, 0.263, 4.188], [3.312, 7.078, 3.461], [6.544, 5.522, 0.414], [10.485, 7.233, 0.352]]}}, "run_times": ["melt and quench on the learned potential PET-MAD-S 1.6 (with VASP's single points, to correct its pressure), 6 runs (96 to 101 atoms): 6,578 to 14,777 s each on 4 vCPUs (AMD EPYC).", "r²SCAN+rVV10 relaxation in VASP, 6 runs (96 to 101 atoms): 758 to 1,376 s each on 16 vCPUs (AMD EPYC).", "r²SCAN response to a field in VASP, 4 runs (96 to 101 atoms): 1,434 to 2,473 s each on 16 vCPUs (AMD EPYC).", "r²SCAN+rVV10 force constants in VASP, 4 runs (96 to 101 atoms): 939 to 1,616 s each on 16 vCPUs (AMD EPYC).", "r²SCAN+rVV10 elastic constants in VASP, 6 runs (96 to 101 atoms): 1,551 to 2,439 s each on 16 vCPUs (AMD EPYC).", "HSE06 levels in VASP, 4 runs (96 to 101 atoms): 122 to 182 s each on 16 vCPUs (AMD EPYC).", "r²SCAN optical spectrum in VASP, 4 runs (96 to 101 atoms): 528 to 898 s each on 16 vCPUs (AMD EPYC, Intel Xeon).", "r²SCAN response to a field in VASP (again, by damped steps, as the Born charges had missed their sum rule), 3 runs (96 to 101 atoms): 1,917 to 3,921 s each on 16 vCPUs (AMD EPYC)."]}